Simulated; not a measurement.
{"formula": "NaNi3O6", "space_group": "C2/m", "property": "band gap", "method": {"name": "HSE06, without phonons or spin–orbit coupling", "program": "dft", "known_error": "In our tests on 44 magnetic insulators of 3d metals, HSE06 missed the measured gap, mostly an edge of absorption, by 0.7 eV on average, and was usually too wide."}, "notes": ["The least direct gap is taken within one spin.", "HSE06's band edges were sought on its k-mesh, at points where the ground state's bands lie at or near their edges, and where its own levels pointed to a narrower gap. So a place that symmetry doesn't fix is usually taken from those bands, and is only rough.", "Coordinates of k are in the reciprocal axes of the conventional cell.", "The remaining notes are on the crystal's structure and ground state.", "r²SCAN+U can choose the wrong magnetic order, or give one to a crystal that really has none."], "caution": "The crystal's structure or ground state is in some doubt; see the notes after the results.", "values": {"band_gap_eV": 2.37, "gap_type": "indirect", "valence_top_at": "zone-boundary point k = (0, 0, 0.5)", "conduction_bottom_at": "near k = (0.24, 0.93, 0.23)", "least_direct_gap_eV": 2.42, "least_direct_gap_at": "near k = (0.24, 0.93, 0.23)", "sizes_of_the_largest_moments_within_atomic_spheres_μB": {"Ni": 0.86, "O": 0.11}}, "structure": {"cell": {"a": 4.914, "b": 8.298, "c": 5.901, "beta": 107.41}, "sites": [["Na", "2a", 0, 0, 0], ["Ni", "2d", 0, 0.5, 0.5], ["Ni", "4h", 0, 0.1661, 0.5], ["O", "4i", 0.2034, 0, 0.6803], ["O", "8j", 0.2326, 0.3334, 0.6691]], "relaxed_in": "r²SCAN+U (U = 2.4 eV on Ni)", "starting_structure": "a calculated one, made by putting other elements into a structure from the Materials Project or the Crystallography Open Database and relaxing it with the learned potential PET-OMat"}, "ground_state": {"method": "r²SCAN+U", "program": "dft", "energy_above_hull_meV_per_atom": 21, "band_gap_eV": 0.87, "magnetic_order": "ferromagnetic", "kind_of_order_is_decided_in_this_method": false}, "notes_on_the_results": {"notes": ["Both edges belong to the majority spin.", "The remaining notes are on the crystal's structure and ground state.", "The magnetic order is undecided, since the lowest states are too close to rank with confidence.", "The gap depends on the order: in r²SCAN+U and on the same k-points, another state, with opposed spins and no net moment, has a gap that is 0.09 eV wider."]}, "run_times": {"this_property": ["HSE06 single point with band energies (10 atoms, 63 k-points, bands at 9 k-points, spin-polarised): 39 s on 16 vCPUs (Intel Xeon)."]}}